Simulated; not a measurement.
{"formula": "PdTe2", "space_group": "P-3m1", "property": "dilute substitutional solute", "of": {"solute": "Mn"}, "method": {"name": "r²SCAN+rVV10 supercell, relaxed in a fixed cell and corrected for its strain", "program": "dft", "known_error": "In pure non-magnetic metals, plain r²SCAN missed 22 measured heats of solution by 0.13 eV on average and up to 0.5, 32 changes of volume by 0.6 Å³ and up to 3.8, with transition metals' the worst, and 18 bindings with a vacancy by 0.07 eV and up to 0.2, and all three heats at saturation were 0.3 to 0.7 eV too high; no compound was checked."}, "notes": ["One atom of Mn took the place of one of Pd or Te in a supercell of 54 atoms that repeats every 12.2 Å, and the atoms were relaxed in the fixed cell. Each of two unlike sites was calculated.", "The values leave out spin–orbit coupling."], "structure": {"cell": {"a": 4.052, "c": 5.161}, "sites": [["Pd", "1a", 0, 0, 0], ["Te", "2d", "1/3", "2/3", 0.2658]], "relaxed_in": "r²SCAN+rVV10", "starting_structure": "a measured one from the Crystallography Open Database"}, "values": {"replaces": "Pd", "heat_of_solution_from_its_element_eV": -0.98, "chemical_potential_of_the_replaced_atom_for_that_heat_from_its_element_eV": -1.05, "heat_of_solution_at_saturation_eV": 0.23, "change_of_volume_Å3_per_solute_atom": -0.1, "solute_moment_μB": 3.8}, "ground_state": {"method": "r²SCAN+rVV10", "program": "dft", "energy_above_hull_meV_per_atom": 0, "magnetic_order": "none"}, "notes_on_the_results": {"notes": ["Its heat of solution on Pd is −0.98 eV, counted from antiferromagnetic δ-Mn (space group Im-3m, lower in r²SCAN+rVV10 than its usual form), so dissolving it gives off heat. That is for the growth of the host that favours the solute most, with a chemical potential, counted from the element at 0 K, of −1.05 eV for Pd, in equilibrium with elemental Te. The heat would be 0.12 eV on Te, in the growth that favours each. So those differences needn't be site preferences. The Mn prefers the site of Pd to that of Te by 1.41 eV where the host is grown poorest in Pd, and the site of Pd to that of Te by 0.51 eV where it is poorest in Te. At saturation the heat on Pd is 0.23 eV, with chemical potentials, counted from the elements at 0 K, of −1.06 eV for Mn and −0.89 eV for Pd, in equilibrium with solid MnTe₂ from the Materials Project. The higher the heat at saturation, the less dissolves.", "With the Mn on Pd, relaxing moves the nearest atoms: 6 Te by 0.03 Å outwards. The Mn stays on the site, and as nearest neighbours has 6 Te at 2.74 Å. By the cell's stress and the host's bulk modulus, each atom of Mn would hardly change the crystal's volume, by −0.1 Å³. The Mn has a moment of 3.80 μB. A real solute's may fluctuate or be screened, which this calculation can't show, and its size and heat depend on it. The cell has a net moment of 3.55 μB, along the solute's.", "On Te the Mn would change the volume by −6.1 Å³, has a moment of 4.35 μB, and has 3 Pd at 2.75 Å and 3 Te at 3.01 Å.", "No site between the atoms was calculated. Each cell was relaxed again after the Mn had been pushed 0.3 Å off its place, so that no symmetry could hold it. That gained no more than 0.02 eV. A lower form may still have been missed. Zero-point motion and the entropy of vibrations are left out."]}, "run_times": {"this_property": ["Choice of a supercell: 3 s on 16 vCPUs (AMD EPYC).", "r²SCAN+rVV10 single point (3 atoms, 2,250 k-points): 11 s on 4 vCPUs (AMD EPYC).", "r²SCAN+rVV10 single point, 2 runs (3 atoms, 2,250 k-points): 13 to 15 s each on 4 vCPUs (AMD EPYC).", "r²SCAN+rVV10 single point, 4 runs (54 atoms, spin-polarised): from 33 s (16 k-points) to 2.2 min (5×5×5 k-mesh) on 16 vCPUs (AMD EPYC), summing to 5.5 min.", "r²SCAN+rVV10 relaxation in a fixed cell, 8 runs (54 atoms, 16 k-points): from 23 s (4 steps) to 5.0 min (spin-polarised, 7 steps) on 16 vCPUs (AMD EPYC), summing to 14 min.", "Together these used 5.3 vCPU-hours.", "Its runs, timed or not, include those on the perfect crystal, but not any shared ones behind its elements' energies and its competing phases."]}}